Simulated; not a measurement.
{"formula": "Fe5CoRh2", "space_group": "I4/mmm", "property": "magnetocrystalline anisotropy and orbital moments", "method": {"name": "r²SCAN with spin–orbit coupling, in the projected form, by second variation, summed by tetrahedra, without the spins' canting", "program": "dft", "known_error": "On 20 ferromagnetic metals in our tests, given their measured structures and orders, it had the measured easy direction for 16 and the anisotropy constant within a factor of two for 10, but another order can reverse its sign. r²SCAN has no unique form for spins that can tilt. On 60 random magnets with small cells, in the DFT code but with smearing, older PAW data and coarser k-meshes, the spin–orbit part in its multicollinear form, which we trust less, differed from the projected form's by a median of 21%, and had the other sign for 6."}, "notes": ["The anisotropy is for 0 K, and includes the dipolar energy. We haven't tested the orbital moments against measurements.", "An element's sites are numbered as they come in the structure.", "The remaining notes are on the crystal's structure and ground state.", "r²SCAN puts the magnetic metals Cr, Fe and Co too low in energy beside many of their compounds, so one that has been made can seem unstable, most of all where that element is among its competing phases.", "r²SCAN can give a metal moments that are too large, or that the real one lacks, and can choose the wrong order."], "caution": "The crystal's structure or ground state is in some doubt; see the notes after the results.", "values": {"anisotropy_constant_MJ_per_m3": -0.18, "anisotropy_energy_meV_per_magnetic_atom": -0.019, "easy_plane_at_right_angles_to": "c", "direction_is_clear_of_the_k_point_error": true, "field_that_turns_it_out_of_the_plane_T": 0.21, "spin_magnetisation_T": 2.19, "orbital_moments_μB": {"spins along c": {"Fe1": 0.048, "Fe2": 0.057, "Co": 0.071, "Rh": 0.061}, "spins along a": {"Fe1": 0.049, "Fe2": 0.059, "Co": 0.068, "Rh": 0.063}}}, "structure": {"cell": {"a": 4.124, "c": 11.74}, "sites": [["Fe", "2a", 0, 0, 0], ["Fe", "8g", 0, 0.5, 0.1186], ["Co", "2b", 0, 0, 0.5], ["Rh", "4e", 0, 0, 0.2507]], "relaxed_in": "r²SCAN", "starting_structure": "a calculated one from the Alexandria database"}, "ground_state": {"method": "r²SCAN", "program": "dft", "energy_above_hull_meV_per_atom": 2, "magnetic_order": "ferromagnetic"}, "notes_on_the_results": {"notes": ["Spin–orbit coupling is added to the collinear state by second variation. In r²SCAN the spin moments within atomic spheres are Fe1 2.68, Fe2 3.22, Co 1.98, Rh 0.99 μB. The magnetic atoms are taken to be those of Fe1, Fe2 and Co.", "The spins lie in the plane at right angles to c. Along c they cost 0.0190 meV per magnetic atom more, so K = −0.183 MJ/m³, to within about 0.030 from the k-points and how they are summed.", "In meV per magnetic atom, the energy along a less that along c is made of −0.0111 from spin–orbit coupling in second variation with smearing, +0.0004 from removing the smearing and −0.0083 from the dipolar fields between the atoms (without a sample's shape). Half the change in each element's spin–orbit energy is Fe −0.0258, Co +0.0038, Rh +0.0105. That splits what two elements cause together equally between them, and would add up to the first part if second order were exact.", "Orbital moments are means over a site's atoms, projected on orthogonalised (Löwdin) atomic orbitals, in second variation, and positive where parallel to the atom's spin.", "As a magnet it has no easy axis, and so no magnetic hardness.", "The dipolar part is summed over the spin density of the run without spin–orbit coupling. It leaves out each atom's field on itself, taking an atom to be all the points that lie nearest to it. With touching spheres as the atoms, it would be −0.0081 meV per magnetic atom, in place of −0.0083.", "In its projected form, r²SCAN sees the spin density only along the direction that is being tested, so a tilt of the spins away from that direction has no exchange field. Symmetry lets the spins cant when they lie along some of these directions. The projected form leaves out the energy of that canting, which can exceed the whole anisotropy, and reverse its sign.", "The finest k-mesh has 4,096 points. The directions' energies are summed on it by tetrahedra, which have no smearing but converge more slowly with the k-mesh. The density, the spin and orbital moments and the elements' shares have a Gaussian smearing of 0.1 eV. The PAW data and the cutoff, of 561 eV, are the defaults of the DFT code.", "The remaining notes are on the crystal's structure and ground state.", "The ground state leaves out spin–orbit coupling, which is strong on Rh, and can change or remove the moments, and with them the order and any gap."]}, "run_times": {"this_property": ["r²SCAN single point (8 atoms, 512 k-points, spin-polarised): 55 s on 4 vCPUs (Intel Xeon).", "NumPy and SciPy, dipolar sum over the spin density: 8 s on 4 vCPUs (Intel Xeon).", "r²SCAN single point with force-theorem magnetic anisotropy, continued from the converged state, 2 runs (8 atoms, 512 k-points, spin-polarised): 3.1 min and 10 min (4,096-point k-mesh for the non-self-consistent bands) on 4 vCPUs (Intel Xeon).", "Together these used 57 vCPU-minutes."]}}